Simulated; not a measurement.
{"formula": "Pd2SnTe3", "space_group": "P-3m1", "property": "relaxed structure and formation energy", "method": {"name": "r²SCAN+rVV10", "program": "dft"}, "notes": ["A learned potential took the relaxation's first steps, and DFT finished it. No distortion of lower symmetry was looked for, except any that an order of spins or orbitals brings, so the crystal may be unstable against one.", "The values with spin–orbit coupling rest on a further run, with no atom moved. All the others leave it out.", "The hull is built from a list of measured and predicted phases of these elements, in the same method. Most of those were relaxed by a learned potential and then loosely by DFT, which in a few left the potential's cell as it was.", "In our tests the cohesive energies of 22 transition metals missed by 0.4 eV per atom on average, and a compound carries its elements' errors in proportion.", "The states at the Fermi level are averaged over about 0.1 eV.", "A label such as Pd1 counts that element's sites, in the structure's order.", "The formation energy is relative to fcc Pd (ferromagnetic in r²SCAN+rVV10, unlike the real metal; the moments lower that metal by about 10 meV per Pd atom), grey Sn and trigonal Te.", "Our list of phases has no other structure of this formula, so none was compared."], "structure": {"cell": {"a": 7.997, "c": 5.258}, "sites": [["Pd", "1a", 0, 0, 0], ["Pd", "3e", 0.5, 0, 0], ["Sn", "2d", "1/3", "2/3", 0.2995], ["Te", "6i", 0.1715, 0.8285, 0.7357]], "relaxed_in": "r²SCAN+rVV10", "before_relaxation": {"source": "a calculated one from the Alexandria database", "space_group": "P-3m1", "cell": {"a": 8.105, "c": 5.328}, "sites": [["Pd", "1a", 0, 0, 0], ["Pd", "3e", 0.5, 0, 0], ["Sn", "2d", "1/3", "2/3", 0.296], ["Te", "6i", 0.1713, 0.8287, 0.7408]]}}, "values": {"formation_energy_eV_per_atom": -0.356, "energy_above_hull_meV_per_atom": 53, "cohesive_energy_eV_per_atom": 3.67, "band_gap_eV": 0.0, "states_at_fermi_level_per_eV_per_atom": 0.57, "unenhanced_sommerfeld_coefficient_mJ_per_K2_per_mol_of_atoms": 1.35, "density_g_per_cm3": 8.15, "volume_Å3_per_atom": 24.27, "magnetic_order": "none", "formation_energy_with_spin_orbit_eV_per_atom": -0.348, "band_gap_with_spin_orbit_eV": 0.0, "states_at_fermi_level_with_spin_orbit_per_eV_per_atom": 0.58, "dimensions_of_bonding": 3, "is_polar": false, "nearest_neighbours_Å": {"Pd–Te": 2.67, "Pd–Sn": 2.79}, "neighbours": {"Pd1": "6 Te at 2.75 Å [PdTe₆ octahedron, angles 83 to 97°]", "Pd2": "4 Te at 2.67 Å and 2 Sn at 2.79 Å", "Sn": "3 Pd at 2.79 Å and 3 Te at 3.21 Å [3 more Te at 3.72 Å]", "Te": "3 Pd (2 at 2.67 and 1 at 2.75 Å) and 1 Sn at 3.21 Å"}, "shortest_distances_of_other_pairs_Å": {"Pd–Pd": 4.0}, "lowest_mixture_of_other_formulas": [{"formula": "PdTe2", "space_group": "P-3m1", "share_of_atoms": 0.5, "formation_energy_eV_per_atom": -0.349, "structure_is_from": "the Materials Project"}, {"formula": "PdSnTe", "space_group": "Pbca", "share_of_atoms": 0.5, "formation_energy_eV_per_atom": -0.468, "structure_is_from": "the Materials Project"}], "energy_above_that_mixture_meV_per_atom": 53}, "notes_on_the_results": {"notes": ["Through its 6 Te, Pd1 shares edges with 6 Pd, and corners with 6 Sn. Through its 4 Te, Pd2 shares edges with 2 Pd and 2 Sn, and corners with 4 Pd (Pd–Te–Pd 97°). Through its 3 Te, Sn shares edges with 3 Pd, and corners with 3 Pd.", "No lower state came from starting with parallel spins."], "on_the_method": {"known_error": "On compounds with a large volume per atom in our tests, it missed measured formation enthalpies by 0.06 eV per atom and volumes by 1.7% on average. Its competing phases and elements may have used any of our builds. Put on one zero, their energies agreed within 0.13 meV per atom in nine of ten, but about one magnetic run in fifty ended in another state."}}, "run_times": {"relaxation_and_ground_state": ["The learned potential PET-MAD, first guess at the structure, which DFT may not use (12 atoms): 12 s on 4 vCPUs (AMD EPYC).", "r²SCAN+rVV10 single point, 2 runs (12 atoms): 14 s (144 k-points, light settings) and 23 s (36 k-points, spin-polarised) on 4 vCPUs (AMD EPYC).", "r²SCAN+rVV10 single point, 3 runs (12 atoms): from 8 s (144 k-points, spin-polarised, light settings) to 13 s (480 k-points) on 16 vCPUs (AMD EPYC), summing to 30 s.", "r²SCAN+rVV10 relaxation (12 atoms, 175 k-points, 7 steps): 13 s on 16 vCPUs (AMD EPYC).", "r²SCAN+rVV10 single point with band energies (12 atoms, 180 k-points, bands at 132 k-points): 21 s on 16 vCPUs (AMD EPYC).", "r²SCAN+rVV10 single point with density of states (12 atoms, 72 k-points, 576-point k-mesh for the density of states): 16 s on 16 vCPUs (AMD EPYC).", "r²SCAN+rVV10+SOC single point with density of states (12 atoms, 72 k-points, 576-point k-mesh for the density of states): 30 s on 16 vCPUs (AMD EPYC).", "Together these used 33 vCPU-minutes."]}}